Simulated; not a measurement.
{"formula": "YTiCo11", "space_group": "Imm2", "property": "relaxed structure and formation energy", "method": {"name": "r²SCAN", "program": "dft", "known_error": "On magnetic metals in our tests, it missed measured formation enthalpies by 0.08 eV per atom and volumes by 2% on average. Its competing phases and elements may have used any of our builds. Put on one zero, their energies agreed within 0.13 meV per atom in nine of ten, but about one magnetic run in fifty ended in another state."}, "notes": ["A learned potential took the relaxation's first steps, and DFT finished it. No distortion of lower symmetry was looked for, except any that an order of spins or orbitals brings, so the crystal may be unstable against one.", "The hull is built from a list of measured and predicted phases of these elements, in the same method. Most of those were relaxed by a learned potential and then loosely by DFT, which in a few left the potential's cell as it was.", "In our tests the cohesive energies of 22 transition metals missed by 0.4 eV per atom on average, and a compound carries its elements' errors in proportion.", "The states at the Fermi level are averaged over about 0.1 eV.", "A label such as Co1 counts that element's sites, in the structure's order.", "The formation energy is relative to hcp Y (ferromagnetic in r²SCAN, unlike the real metal; the moments lower that metal by about 40 meV per Y atom), ω-Ti (lower in r²SCAN than its usual form) and ferromagnetic fcc Co (lower in r²SCAN than its usual form).", "Our list of phases has no other structure of this formula, so none was compared.", "The relaxed crystal is itself among the listed phases, one from the Materials Project.", "r²SCAN puts the magnetic metals Cr, Fe and Co too low in energy beside many of their compounds, so one that has been made can seem unstable, most of all where that element is among its competing phases. In our tests, the formation energies of CoSb, Co₂P, Zr₂Co, HfCo₂, FeGe, FeSi and Cr₃Si lay about 0.1 to 0.2 eV per atom above measured ones, but those of Pt's alloys with Cr or Fe (CrPt₃, FePt, FePt₃ and Fe₃Pt) lay about as far below.", "r²SCAN can give a metal moments that are too large, or that the real one lacks, and can choose the wrong order."], "values": {"formation_energy_eV_per_atom": -0.105, "energy_above_hull_meV_per_atom": 12, "cohesive_energy_eV_per_atom": 4.78, "band_gap_eV": 0.0, "states_at_fermi_level_per_eV_per_atom": 0.74, "unenhanced_sommerfeld_coefficient_mJ_per_K2_per_mol_of_atoms": 1.74, "density_g_per_cm3": 8.07, "volume_Å3_per_atom": 12.42, "magnetic_order": "ferrimagnetic", "kind_of_order_is_decided_in_this_method": true, "net_moment_μB_per_formula_unit": 17.39, "dimensions_of_bonding": 3, "is_polar": true, "nearest_neighbours_Å": {"Co–Co": 2.29, "Ti–Co": 2.34, "Y–Co": 2.88}, "neighbours": {"Y": "19 Co at 2.88 to 3.22 Å and 1 Ti at 3.13 Å", "Ti": "13 Co at 2.34 to 2.82 Å and 1 Y at 3.13 Å", "Co1": "1 Ti at 2.34 Å, 12 Co at 2.49 to 2.88 Å and 1 Y at 2.88 Å", "Co2": "10 Co at 2.37 to 2.69 Å and 2 Y at 2.99 Å [distorted icosahedron]", "Co3": "8 Co (4 at 2.42, 2 at 2.61 and 2 at 2.62 Å), 2 Ti at 2.62 Å and 2 Y at 2.99 Å [distorted icosahedron]", "Co4": "9 Co at 2.37 to 2.69 Å, 1 Ti at 2.56 Å and 2 Y at 2.97 Å [distorted icosahedron]", "Co5": "11 Co at 2.34 to 2.88 Å, 2 Ti at 2.82 Å and 1 Y at 3.01 Å", "Co6": "9 Co at 2.29 to 2.59 Å, 1 Ti at 2.63 Å and 2 Y at 3.12 and 3.22 Å [icosahedron]"}, "lowest_mixture_of_other_formulas": [{"formula": "YCo11", "space_group": "I4_1/amd", "share_of_atoms": 0.659, "formation_energy_eV_per_atom": -0.06, "structure_is_from": "our own calculations"}, {"formula": "Y2TiCo16", "space_group": "R3m", "share_of_atoms": 0.209, "formation_energy_eV_per_atom": -0.11, "structure_is_by_analogy": true}, {"formula": "TiCo", "space_group": "Pm-3m", "share_of_atoms": 0.132, "formation_energy_eV_per_atom": -0.408, "structure_is_from": "the Materials Project"}], "energy_above_that_mixture_meV_per_atom": 12}, "measured": ["Measured on YCo11Ti (ThMn12 type, I4/mmm): saturation moment per atom 0.9946 μB (293 K).", "Measured on YTiCo11 (alloy, I4/mmm): saturation moment per atom 1.092 μB (low-temperature magnetisation).", "Measured on YTiCo11 (alloy, I4/mmm): saturation moment per atom 1.208 μB (low-temperature magnetisation)."], "structure": {"cell": {"a": 4.631, "b": 8.353, "c": 8.349}, "sites": [["Y", "2a", 0, 0, 0], ["Ti", "2a", 0, 0, 0.3751], ["Co", "2a", 0, 0, 0.6555], ["Co", "2b", 0, 0.5, 0.2743], ["Co", "2b", 0, 0.5, 0.7274], ["Co", "4d", 0, 0.2767, 0.5069], ["Co", "4d", 0, 0.3597, 0.0064], ["Co", "8e", 0.2478, 0.2456, 0.7534]], "relaxed_in": "r²SCAN", "before_relaxation": {"source": "a calculated one from the Materials Project", "space_group": "Imm2", "cell": {"a": 4.673, "b": 8.366, "c": 8.316}, "sites": [["Y", "2a", 0, 0, 0], ["Ti", "2a", 0, 0, 0.3751], ["Co", "2a", 0, 0, 0.6527], ["Co", "2b", 0, 0.5, 0.2796], ["Co", "2b", 0, 0.5, 0.7283], ["Co", "4d", 0, 0.2783, 0.5087], ["Co", "4d", 0, 0.3587, 0.0088], ["Co", "8e", 0.2472, 0.2466, 0.7553]]}}, "run_times": {"relaxation_and_ground_state": ["The learned potential PET-OMat, first guess at the structure, which DFT may not use (13 atoms): 11 s on 4 vCPUs (AMD EPYC).", "r²SCAN single point (13 atoms, 75 k-points, spin-polarised): 51 s on 4 vCPUs (AMD EPYC).", "r²SCAN single point (13 atoms, 320 k-points, spin-polarised, light settings): 29 s on 16 vCPUs (AMD EPYC).", "r²SCAN relaxation, 5 runs (spin-polarised): from 31 s (13 atoms, 256 k-points, 7 steps) to 1.8 min (26 atoms, 128 k-points, 7 steps) on 16 vCPUs (AMD EPYC), summing to 4.3 min.", "r²SCAN single point (13 atoms, 320 k-points, light settings): 20 s on 4 vCPUs (AMD EPYC).", "r²SCAN single point, 49 runs (spin-polarised): from 11 s to 1.8 min (both of those: 13 atoms, 320 k-points, light settings) on 16 vCPUs, summing to 29 min.", "r²SCAN single point with band energies (13 atoms, 540 k-points, bands at 224 k-points, spin-polarised): 50 s on 16 vCPUs (AMD EPYC).", "Together these used 9.4 vCPU-hours."]}}